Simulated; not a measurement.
{"series": "GaS in alternating (ABA) stacking", "what_changes": "the number of layers", "about": "These values are gathered from the members' own records, and the series may have further members that aren't given here. A pair of members is compared in the methods that have both. The methods disagree on it if two put it in opposite orders, each by more than any stated margin, and it's otherwise too close to tell if one is within that margin. Signs are counted likewise. A percentage is null where the mean size is within the margin. Agreement between methods doesn't show that they're right.", "quantities": [{"quantity": "the potential's step, in mV", "methods_and_checks": ["Plane-wave PAW DFT in VASP, for free-standing layers with static nuclei, each in its method's own structure. Any values in HSE06 or the RPA are instead single points on the r²SCAN+rVV10 structures. Each layer's type of structure is assumed, and it may never have been made in that form. A stacking's letters are its planes' sites from the bottom, with capitals for the anions and a space between layers. A step is the electrostatic potential in the vacuum above less that below. r²SCAN+rVV10's steps are 10% off measured ones in bilayers and 20% in thicker stacks, for BN and dichalcogenides. It puts MoS₂'s above those of WS₂, MoSe₂ and WSe₂, where the one study of all four puts it lowest. Binding energies and gaps weren't checked against measurements. "], "members": [{"member": "3 layers, as AbbA BccB AbbA", "r²SCAN+rVV10": 0.0, "LDA": 0.0, "HSE06-D3(BJ)": 0.0}, {"member": "3 layers, as AbbA CaaC AbbA", "r²SCAN+rVV10": 0.0, "LDA": 0.0, "HSE06-D3(BJ)": 0.0}, {"member": "4 layers, as AbbA BccB AbbA BccB", "r²SCAN+rVV10": -10.1, "LDA": -22.8, "HSE06-D3(BJ)": -6.9}, {"member": "5 layers, as AbbA BccB AbbA BccB AbbA", "r²SCAN+rVV10": 0.0, "LDA": 0.0, "HSE06-D3(BJ)": 0.0}, {"member": "5 layers, as AbbA CaaC AbbA CaaC AbbA", "r²SCAN+rVV10": 0.0, "LDA": 0.0, "HSE06-D3(BJ)": 0.0}], "agreement": {"margin": 2.0, "all methods": {"on_each_member's_sign": {"agree": 1, "disagree": 0}, "on_each_pair's_order": {"disagree": 0, "too_close_to_tell": 6}}, "LDA against r²SCAN+rVV10": {"on_each_member's_sign": {"agree": 1, "disagree": 0}, "on_each_pair's_order": {"disagree": 0, "too_close_to_tell": 6}, "mean_difference": -2.54, "mean_absolute_difference_as_percent_of_the_mean_size": 125.7, "mean_absolute_difference_in_changes_between_members_as_percent_of_their_mean_size": 125.7}, "HSE06-D3(BJ) against r²SCAN+rVV10": {"on_each_member's_sign": {"agree": 1, "disagree": 0}, "on_each_pair's_order": {"disagree": 0, "too_close_to_tell": 6}, "mean_difference": 0.64, "mean_absolute_difference_as_percent_of_the_mean_size": 31.7, "mean_absolute_difference_in_changes_between_members_as_percent_of_their_mean_size": 31.7}}}, {"quantity": "the binding energy per interface, in meV/Å²"}, {"quantity": "the gap, in eV", "methods_and_checks": ["Plane-wave PAW DFT in VASP, for free-standing layers with static nuclei, each in its method's own structure. Any values in HSE06 or the RPA are instead single points on the r²SCAN+rVV10 structures. Each layer's type of structure is assumed, and it may never have been made in that form. A stacking's letters are its planes' sites from the bottom, with capitals for the anions and a space between layers. A step is the electrostatic potential in the vacuum above less that below. r²SCAN+rVV10's steps are 10% off measured ones in bilayers and 20% in thicker stacks, for BN and dichalcogenides. It puts MoS₂'s above those of WS₂, MoSe₂ and WSe₂, where the one study of all four puts it lowest. Binding energies and gaps weren't checked against measurements. "], "members": [{"member": "3 layers, as AbbA BccB AbbA", "r²SCAN+rVV10": 2.192, "LDA": 1.739, "HSE06": 2.669}, {"member": "3 layers, as AbbA CaaC AbbA", "r²SCAN+rVV10": 2.19, "LDA": 1.726, "HSE06": 2.667}, {"member": "4 layers, as AbbA BccB AbbA BccB", "r²SCAN+rVV10": 2.093, "LDA": 1.616, "HSE06": 2.571}, {"member": "5 layers, as AbbA BccB AbbA BccB AbbA", "r²SCAN+rVV10": 2.041, "LDA": 1.557, "HSE06": 2.519}, {"member": "5 layers, as AbbA CaaC AbbA CaaC AbbA", "r²SCAN+rVV10": 2.04, "LDA": 1.557, "HSE06": 2.519}], "agreement": {"margin": 0.01, "all methods": {"on_each_member's_sign": {"disagree": 0}, "on_each_pair's_order": {"agree": 8, "disagree": 0, "too_close_to_tell": 2}}, "LDA against r²SCAN+rVV10": {"on_each_member's_sign": {"disagree": 0}, "on_each_pair's_order": {"agree": 8, "disagree": 0, "too_close_to_tell": 2}, "mean_difference": -0.472, "mean_absolute_difference_as_percent_of_the_mean_size": 22.4, "mean_absolute_difference_in_changes_between_members_as_percent_of_their_mean_size": 17.9}, "HSE06 against r²SCAN+rVV10": {"on_each_member's_sign": {"disagree": 0}, "on_each_pair's_order": {"agree": 8, "disagree": 0, "too_close_to_tell": 2}, "mean_difference": 0.478, "mean_absolute_difference_as_percent_of_the_mean_size": 22.6, "mean_absolute_difference_in_changes_between_members_as_percent_of_their_mean_size": 1.1}}}]}